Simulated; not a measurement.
{"material": "monolayer BiOCl on ZrC(100)", "family": "contacts to monolayer semiconductors", "design": {"channel": "BiOCl", "contact": "ZrC", "face": null}, "system": "monolayer BiOCl on ZrC(100)", "channel": "BiOCl", "contact": "ZrC", "contact_structure": "rock salt", "contact_face": "(100)", "method": "One unstrained sheet on a slab of the contact, relaxed in r²SCAN+rVV10 by our DFT code, with 0.1 eV of Gaussian smearing, from a structure that the learned potential PET-MAD had chosen and relaxed. The Fermi level and the electrostatic potential are from r²SCAN+rVV10 single points in our DFT code. The work of separation is from r²SCAN+rVV10 single points on the whole and its two parts, in our DFT code. The free sheet's HSE06 band edges, from our DFT code, with spin–orbit shifts from HSE06 runs with and without the coupling in our DFT code, are placed by the electrostatic potential at the sheet's innermost atoms. The values are the cells' weighted mean. The check against measurements used spin–orbit shifts from r²SCAN+rVV10 in VASP, and wasn't repeated with the shifts that are used here.", "check_against_measurements": {"summary": "Against published spectra of 18 monolayers on clean conductors (such as those of Bruix et al.), hole barriers were 0.20 eV off (root mean square, and 0.64 at worst), and the change from one channel to another 0.13 eV off, while three monolayer transistors' electron barriers (Xing et al. and Liu et al.) were 0.16 to 0.63 eV under the calculated ones. The change from one contact to another is much less sure: in those spectra it was 0.23 eV off, no better than predicting no change (0.20), and in devices, mostly of thicker flakes that were calculated as one sheet, it was 0.34 eV off against 0.42, a gain that rests on one laboratory's series, with only 5 of 14 large calculated changes measured at half their size or more. One more measured contact gave no result, as its relaxation didn't settle. A later comparison, with one spectrum each of MoSSe, WSSe, PtTe₂, phosphorene, arsenene and PbI₂ (such as that of Sakano et al.), was worse: their hole barriers were 0.38 eV off (0.73 for phosphorene), and a change of channel 0.41 eV, against 0.73 for predicting none. Beyond those, only the dichalcogenides of Mo and W, PtSe₂, InSe and GaSe were compared. The other properties, the metallic compounds and most of the other contacts weren't.", "properties": {"electron barrier": {"bar": "missed, with an error of 0.23 eV in a change of contact in spectra, against 0.20 for predicting no change, though it met the bar in devices and, over all the spectra, for a change of channel", "least_change_taken_as_resolved": "0.45 eV"}, "hole barrier": {"bar": "missed, with an error of 0.23 eV in a change of contact in spectra, against 0.20 for predicting no change, though it met the bar in devices and, over all the spectra, for a change of channel", "least_change_taken_as_resolved": "0.45 eV"}}, "failed": {"a barrier's change between two contacts, against spectra": "an error in a change of 0.23 eV, against a bar of 0.40 and 0.20 for predicting no change, though it beat that against devices"}}, "limits": "This is an ideal, clean and static contact to an undoped sheet, unlike a metal that is evaporated straight onto one. The free sheet's edges are moved rigidly, which leaves out the contact's screening of the gap and the mixing of their states. Barriers read from transistors can be far lower. Only pure Fe, Co and Ni have spin, and no charge density wave is looked for, though a contact's free top layer can relax into one. The sheet can shift one thin slab's work function by up to about 0.3 eV.", "caution": "Some of these results are doubtful; see the notes after them.", "definitions": "The electron barrier is the sheet's conduction edge less the Fermi level, and the hole barrier the Fermi level less its valence edge. The spacing is between the two facing planes of atoms. The work of separation parts the two without letting either relax.", "free_sheet": {"structure": "matlockite type", "lattice_A": [3.851, 3.851], "ionisation_energy_eV": 8.152, "electron_affinity_eV": 4.731}, "values": {"electron_barrier_eV": -0.427, "hole_barrier_eV": 3.849, "work_function_of_slab_underside_eV": 4.162, "vacuum_level_change_on_adding_sheet_eV": 0.187, "rigid_work_of_separation_J_per_m2": 0.394, "spacing_between_outer_planes_A": 3.012}, "cells": [{"contact_thickness": "4 planes", "contact_strains": [0.0359, 0.0359], "area_A2": 59.34, "weight": 0.5, "values": {"electron_barrier_eV": -0.443, "hole_barrier_eV": 3.865, "work_function_of_slab_underside_eV": 4.107, "vacuum_level_change_on_adding_sheet_eV": 0.23, "rigid_work_of_separation_J_per_m2": 0.394, "spacing_between_outer_planes_A": 3.009}, "largest_force_eV_per_A": 0.02, "structure_from_learned_potential": {"cell_A": [[7.703, 0.0, 0.0], [0.0, 7.703, 0.0], [0.0, 0.0, 29.313]], "symbols": ["Bi", "Cl", "Bi", "O", "O", "Cl", "Bi", "Cl", "Bi", "O", "O", "Cl", "Bi", "Cl", "Bi", "O", "O", "Cl", "Bi", "Cl", "Bi", "O", "O", "Cl", "Zr", "Zr", "Zr", "Zr", "Zr", "C", "C", "C", "C", "C", "Zr", "Zr", "Zr", "Zr", "Zr", "C", "C", "C", "C", "C", "Zr", "Zr", "Zr", "Zr", "Zr", "C", "C", "C", "C", "C", "Zr", "Zr", "Zr", "Zr", "Zr", "C", "C", "C", "C", "C"], "positions_A": [[6.562, 8.096, 20.916], [8.489, 10.019, 22.314], [8.484, 10.019, 18.372], [6.558, 10.009, 19.646], [8.497, 8.091, 19.646], [6.728, 8.017, 16.904], [6.562, 11.943, 20.915], [8.488, 13.871, 22.301], [8.487, 13.871, 18.4], [6.55, 13.863, 19.627], [8.476, 11.948, 19.646], [6.485, 11.774, 16.903], [10.41, 8.097, 20.916], [12.339, 10.018, 22.301], [12.335, 10.019, 18.399], [10.415, 10.03, 19.647], [12.346, 8.082, 19.627], [10.488, 8.258, 16.904], [10.409, 11.944, 20.916], [12.339, 13.871, 22.302], [12.338, 13.871, 18.396], [10.424, 13.878, 19.627], [12.33, 11.956, 19.626], [10.246, 12.02, 16.903], [6.155, 3.093, 13.885], [3.089, 1.525, 13.885], [-0.015, -0.01, 13.885], [4.622, 6.159, 13.838], [1.555, 4.628, 13.885], [2.304, 6.904, 13.867], [6.949, 5.427, 13.867], [3.889, 3.842, 13.867], [0.777, 2.315, 13.894], [5.368, 0.786, 13.867], [0.77, 2.311, 11.604], [5.392, 0.77, 11.604], [2.311, 6.933, 11.604], [6.933, 5.392, 11.604], [3.852, 3.852, 11.604], [4.622, 6.162, 11.635], [1.541, 4.622, 11.635], [6.162, 3.081, 11.635], [3.081, 1.541, 11.635], [0.0, 7.703, 11.635], [3.081, 1.541, 9.314], [0.0, 0.0, 9.314], [4.622, 6.162, 9.314], [1.541, 4.622, 9.314], [6.162, 3.081, 9.314], [6.933, 5.392, 9.276], [3.852, 3.852, 9.276], [0.77, 2.311, 9.276], [5.392, 0.77, 9.276], [2.311, 6.933, 9.276], [5.392, 0.77, 7.057], [2.311, 6.933, 7.057], [6.933, 5.392, 7.057], [3.852, 3.852, 7.057], [0.77, 2.311, 7.057], [1.541, 4.622, 7.0], [6.162, 3.081, 7.0], [3.081, 1.541, 7.0], [0.0, 0.0, 7.0], [4.622, 6.162, 7.0]]}, "structure_after_dft": {"cell_A": [[7.703, 0.0, 0.0], [0.0, 7.703, 0.0], [0.0, 0.0, 29.313]], "symbols": ["Bi", "Cl", "Bi", "O", "O", "Cl", "Bi", "Cl", "Bi", "O", "O", "Cl", "Bi", "Cl", "Bi", "O", "O", "Cl", "Bi", "Cl", "Bi", "O", "O", "Cl", "Zr", "Zr", "Zr", "Zr", "Zr", "C", "C", "C", "C", "C", "Zr", "Zr", "Zr", "Zr", "Zr", "C", "C", "C", "C", "C", "Zr", "Zr", "Zr", "Zr", "Zr", "C", "C", "C", "C", "C", "Zr", "Zr", "Zr", "Zr", "Zr", "C", "C", "C", "C", "C"], "positions_A": [[6.565, 8.098, 20.843], [8.486, 10.019, 22.232], [8.485, 10.019, 18.292], [6.554, 10.009, 19.582], [8.495, 8.087, 19.582], [6.685, 8.05, 16.904], [6.565, 11.94, 20.843], [8.486, 13.871, 22.224], [8.486, 13.87, 18.317], [6.551, 13.861, 19.563], [8.476, 11.95, 19.582], [6.516, 11.818, 16.906], [10.406, 8.098, 20.843], [12.337, 10.02, 22.224], [12.337, 10.019, 18.317], [10.417, 10.029, 19.582], [12.347, 8.084, 19.563], [10.453, 8.219, 16.905], [10.406, 11.94, 20.843], [12.338, 13.872, 22.221], [12.337, 13.87, 18.339], [10.42, 13.88, 19.563], [12.327, 11.953, 19.563], [10.285, 11.987, 16.906], [6.154, 3.094, 13.892], [3.089, 1.528, 13.892], [-0.013, -0.008, 13.892], [4.621, 6.162, 13.848], [1.553, 4.63, 13.892], [2.304, 6.896, 13.903], [6.944, 5.432, 13.902], [3.892, 3.844, 13.902], [0.773, 2.313, 13.936], [5.356, 0.781, 13.903], [0.77, 2.311, 11.638], [5.392, 0.77, 11.638], [2.311, 6.933, 11.638], [6.933, 5.392, 11.638], [3.852, 3.852, 11.638], [4.622, 6.162, 11.658], [1.541, 4.622, 11.658], [6.162, 3.081, 11.658], [3.081, 1.541, 11.658], [0.0, 7.703, 11.658], [3.081, 1.541, 9.338], [0.0, 0.0, 9.338], [4.622, 6.162, 9.338], [1.541, 4.622, 9.338], [6.162, 3.081, 9.338], [6.933, 5.392, 9.31], [3.852, 3.852, 9.31], [0.77, 2.311, 9.31], [5.392, 0.77, 9.31], [2.311, 6.933, 9.31], [5.392, 0.77, 7.101], [2.311, 6.933, 7.101], [6.933, 5.392, 7.101], [3.852, 3.852, 7.101], [0.77, 2.311, 7.101], [1.541, 4.622, 7.052], [6.162, 3.081, 7.052], [3.081, 1.541, 7.052], [0.0, 0.0, 7.052], [4.622, 6.162, 7.052]]}}, {"contact_thickness": "5 planes", "contact_strains": [0.0359, 0.0359], "area_A2": 59.34, "weight": 0.5, "values": {"electron_barrier_eV": -0.412, "hole_barrier_eV": 3.833, "work_function_of_slab_underside_eV": 4.216, "vacuum_level_change_on_adding_sheet_eV": 0.143, "rigid_work_of_separation_J_per_m2": 0.394, "spacing_between_outer_planes_A": 3.014}, "largest_force_eV_per_A": 0.018, "structure_from_learned_potential": {"cell_A": [[7.703, 0.0, 0.0], [0.0, 7.703, 0.0], [0.0, 0.0, 31.64]], "symbols": ["Bi", "Cl", "Bi", "O", "O", "Cl", "Bi", "Cl", "Bi", "O", "O", "Cl", "Bi", "Cl", "Bi", "O", "O", "Cl", "Bi", "Cl", "Bi", "O", "O", "Cl", "Zr", "Zr", "Zr", "Zr", "Zr", "C", "C", "C", "C", "C", "Zr", "Zr", "Zr", "Zr", "Zr", "C", "C", "C", "C", "C", "Zr", "Zr", "Zr", "Zr", "Zr", "C", "C", "C", "C", "C", "Zr", "Zr", "Zr", "Zr", "Zr", "C", "C", "C", "C", "C", "Zr", "Zr", "Zr", "Zr", "Zr", "C", "C", "C", "C", "C"], "positions_A": [[5.784, 1.933, 23.243], [7.714, 3.856, 24.628], [7.71, 3.855, 20.726], [5.79, 3.866, 21.974], [7.72, 1.919, 21.954], [5.863, 2.094, 19.231], [5.784, 5.78, 23.243], [7.713, 7.708, 24.629], [7.712, 7.707, 20.723], [5.798, 7.715, 21.954], [7.705, 5.792, 21.954], [5.626, 5.857, 19.232], [9.64, 1.932, 23.242], [11.566, 3.856, 24.64], [11.562, 3.855, 20.699], [9.636, 3.845, 21.973], [11.575, 1.927, 21.973], [9.803, 1.856, 19.233], [9.639, 5.779, 23.242], [11.565, 7.708, 24.628], [11.564, 7.707, 20.727], [9.628, 7.699, 21.954], [11.554, 5.784, 21.972], [9.565, 5.614, 19.229], [6.169, 3.066, 16.209], [3.066, 1.531, 16.209], [-0.001, -0.005, 16.163], [4.635, 6.168, 16.209], [1.533, 4.631, 16.21], [2.329, 6.969, 16.196], [6.97, 5.385, 16.196], [3.858, 3.854, 16.224], [0.746, 2.329, 16.197], [5.386, 0.74, 16.196], [0.77, 2.311, 13.933], [5.392, 0.77, 13.933], [2.311, 6.933, 13.933], [6.933, 5.392, 13.933], [3.852, 3.852, 13.933], [4.622, 6.162, 13.963], [1.541, 4.622, 13.963], [6.162, 3.081, 13.963], [3.081, 1.541, 13.963], [0.0, 7.703, 13.963], [3.081, 1.541, 11.623], [0.0, 0.0, 11.623], [4.622, 6.162, 11.623], [1.541, 4.622, 11.623], [6.162, 3.081, 11.623], [6.933, 5.392, 11.616], [3.852, 3.852, 11.616], [0.77, 2.311, 11.616], [5.392, 0.77, 11.616], [2.311, 6.933, 11.616], [5.392, 0.77, 9.316], [2.311, 6.933, 9.316], [6.933, 5.392, 9.316], [3.852, 3.852, 9.316], [0.77, 2.311, 9.316], [1.541, 4.622, 9.287], [6.162, 3.081, 9.287], [3.081, 1.541, 9.287], [0.0, 0.0, 9.287], [4.622, 6.162, 9.287], [0.0, 7.703, 7.065], [4.622, 6.162, 7.065], [1.541, 4.622, 7.065], [6.162, 3.081, 7.065], [3.081, 1.541, 7.065], [3.852, 3.852, 7.0], [0.77, 2.311, 7.0], [5.392, 0.77, 7.0], [2.311, 6.933, 7.0], [6.933, 5.392, 7.0]]}, "structure_after_dft": {"cell_A": [[7.703, 0.0, 0.0], [0.0, 7.703, 0.0], [0.0, 0.0, 31.64]], "symbols": ["Bi", "Cl", "Bi", "O", "O", "Cl", "Bi", "Cl", "Bi", "O", "O", "Cl", "Bi", "Cl", "Bi", "O", "O", "Cl", "Bi", "Cl", "Bi", "O", "O", "Cl", "Zr", "Zr", "Zr", "Zr", "Zr", "C", "C", "C", "C", "C", "Zr", "Zr", "Zr", "Zr", "Zr", "C", "C", "C", "C", "C", "Zr", "Zr", "Zr", "Zr", "Zr", "C", "C", "C", "C", "C", "Zr", "Zr", "Zr", "Zr", "Zr", "C", "C", "C", "C", "C", "Zr", "Zr", "Zr", "Zr", "Zr", "C", "C", "C", "C", "C"], "positions_A": [[5.781, 1.934, 23.169], [7.712, 3.856, 24.55], [7.712, 3.855, 20.643], [5.792, 3.865, 21.907], [7.721, 1.921, 21.888], [5.828, 2.055, 19.229], [5.782, 5.776, 23.169], [7.713, 7.708, 24.547], [7.712, 7.707, 20.665], [5.795, 7.716, 21.889], [7.703, 5.79, 21.888], [5.661, 5.823, 19.23], [9.642, 1.935, 23.169], [11.564, 3.856, 24.558], [11.563, 3.856, 20.619], [9.632, 3.846, 21.907], [11.573, 1.924, 21.907], [9.763, 1.886, 19.229], [9.643, 5.776, 23.169], [11.564, 7.707, 24.55], [11.564, 7.707, 20.643], [9.629, 7.697, 21.888], [11.554, 5.787, 21.907], [9.595, 5.655, 19.23], [6.171, 3.069, 16.213], [3.069, 1.532, 16.213], [-0.0, -0.0, 16.17], [4.633, 6.171, 16.212], [1.532, 4.634, 16.212], [2.322, 6.972, 16.22], [6.972, 5.384, 16.22], [3.853, 3.853, 16.253], [0.734, 2.322, 16.22], [5.384, 0.734, 16.22], [0.77, 2.311, 13.958], [5.392, 0.77, 13.958], [2.311, 6.933, 13.958], [6.933, 5.392, 13.958], [3.852, 3.852, 13.958], [4.622, 6.162, 13.984], [1.541, 4.622, 13.984], [6.162, 3.081, 13.984], [3.081, 1.541, 13.984], [0.0, 7.703, 13.984], [3.081, 1.541, 11.647], [0.0, 0.0, 11.647], [4.622, 6.162, 11.647], [1.541, 4.622, 11.647], [6.162, 3.081, 11.647], [6.933, 5.392, 11.643], [3.852, 3.852, 11.643], [0.77, 2.311, 11.643], [5.392, 0.77, 11.643], [2.311, 6.933, 11.643], [5.392, 0.77, 9.336], [2.311, 6.933, 9.336], [6.933, 5.392, 9.336], [3.852, 3.852, 9.336], [0.77, 2.311, 9.336], [1.541, 4.622, 9.306], [6.162, 3.081, 9.306], [3.081, 1.541, 9.306], [0.0, 0.0, 9.306], [4.622, 6.162, 9.306], [0.0, 7.703, 7.1], [4.622, 6.162, 7.1], [1.541, 4.622, 7.1], [6.162, 3.081, 7.1], [3.081, 1.541, 7.1], [3.852, 3.852, 7.054], [0.77, 2.311, 7.054], [5.392, 0.77, 7.054], [2.311, 6.933, 7.054], [6.933, 5.392, 7.054]]}}], "notes_on_the_results": {"notes": ["in the slab's own method the sheet's conduction edge lies at −0.21 eV from the Fermi level, so with 0.1 eV of smearing electrons enter that band and hold the Fermi level there; the electron barrier uses HSE06's edge with its spin–orbit shift, which lies at −0.21 eV from that one", "a negative electron barrier means that there is none, and its size is overstated, by up to 0.21 eV, since in the slab's own method, which has no spin–orbit coupling, that band begins to fill so much later"]}, "run_times": ["starting structure from the learned potential PET-MAD, 2 runs (64 to 74 atoms): 34 to 57 s each on 16 vCPUs (AMD EPYC, Intel Xeon).", "r²SCAN+rVV10 relaxation in our DFT code, 2 runs (64 to 74 atoms): 280 to 354 s each on 16 vCPUs (AMD EPYC, Intel Xeon).", "r²SCAN+rVV10 single point in our DFT code (64 atoms): 142 s on 16 vCPUs (AMD EPYC).", "r²SCAN+rVV10 single points on the whole and its two parts in our DFT code, 2 runs (64 to 74 atoms): 251 to 283 s each on 16 vCPUs (AMD EPYC, Intel Xeon).", "r²SCAN+rVV10 single point in our DFT code (74 atoms): 338 s on 60 vCPUs (Intel Xeon).", "HSE06 run on the free sheet of BiOCl for its spin–orbit shifts, without the coupling, started from r²SCAN, in our DFT code (6 atoms): 737 s on 16 vCPUs (Intel Xeon).", "HSE06 run on the free sheet of BiOCl for its spin–orbit shifts, with the coupling, started from r²SCAN, in our DFT code (6 atoms): 1,462 s on 16 vCPUs (Intel Xeon)."]}